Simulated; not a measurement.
{"formula": "Zr2SiAs3", "space_group": "P-4m2", "property": "orbital make-up of the electronic states", "method": {"name": "r²SCAN, with Löwdin's projections of the states", "program": "our DFT code", "known_error": "In our tests on 61 crystals, our DFT code and VASP agreed within 0.05 eV on a centre and 1 point on a share nine times in ten, but another choice of orbitals often changes a share by 10 to 60% of itself, and typically moves a centre by 0.1 eV, or by 0.3 for an early metal's d and 0.7 for a metal's p."}, "notes": ["Our DFT code projects the states on free atoms' orbitals, made orthogonal by Löwdin's method, and our own script averages over energy, so counts and shares are approximate.", "A shell's centre is the mean energy of the middle 80% of its filled states, over all its element's atoms, and its marks are the means around their 10% and 90% points. Its count includes its share of the bonds, so a formally empty shell has one too.", "Energies are from the Fermi level, and states are counted down to −17 eV. A shell may have gaps between its marks, so its centre is a mean and needn't be a level. Weight in a distant band can pull a mark far out, and the centre too.", "Densities of states are of both spins, and are converged to about 5%, except beside narrow peaks and in dips. Those at the Fermi level are averaged over about 0.1 eV, so beside a steep edge they take in its tail.", "The rest of the states lies in shells that aren't named, such as most elements' outer s, or in no orbital, as between the atoms. Most metals' empty p shells aren't projected on, so their neighbours' counts and shares take in part of that weight."], "structure": {"cell": {"a": 3.668, "c": 8.272}, "sites": [["Zr", "2g", 0, 0.5, 0.2645], ["Si", "1a", 0, 0, 0], ["As", "1b", 0.5, 0.5, 0], ["As", "2g", 0, 0.5, 0.6146]], "relaxed_in": "r²SCAN", "starting_structure": "a calculated one, made by putting other elements into a structure from the Materials Project or the Crystallography Open Database and relaxing it with the learned potential PET-OMat"}, "values": {"filled_shells": {"Zr 4d": {"electrons_per_atom": 3.1, "centre_eV": -2.66, "lower_mark_eV": null, "upper_mark_eV": -0.8}, "Si 3p": {"electrons_per_atom": 2.7, "centre_eV": null, "lower_mark_eV": null, "upper_mark_eV": -1.1}, "As 4s": {"electrons_per_atom": 1.6, "centre_eV": -11.01, "lower_mark_eV": -12.9, "upper_mark_eV": -7.2}, "As 4p": {"electrons_per_atom": 3.6, "centre_eV": -3.12, "lower_mark_eV": -6.5, "upper_mark_eV": -1.1}}, "states_at_the_fermi_level_per_eV_per_atom": 0.26, "mean_states_per_eV_per_atom_in_ranges_from_the_fermi_level": {"−1.5 to 0 eV": 0.44, "−0.3 to 0 eV": 0.3, "0 to 0.3 eV": 0.28, "0 to 1.5 eV": 0.25}, "shares_at_the_fermi_level_percent": {"As 4p": 42, "Zr 4d": 38, "Si 3p": 10, "As 4s": 4, "the rest": 6}, "states_at_the_fermi_level_per_eV_per_atom_of_its_element": {"Zr 4d": 0.3, "Si 3p": 0.15, "As 4s": 0.019, "As 4p": 0.22}}, "ground_state": {"method": "r²SCAN", "program": "our DFT code", "energy_above_hull_meV_per_atom": 33, "magnetic_order": "none"}, "notes_on_the_results": {"notes": ["Part of Si 3p lies far down, among the s bands, which pull its lower mark down to −10.5 eV, and can pull its centre too, which comes out at −3.78 eV, so neither is given as a value.", "Part of Zr 4d lies far down, among the s bands, which pull its lower mark down to −8.1 eV, so that isn't given as a value.", "Within 1.5 eV of the Fermi level the density of states, per eV and atom and averaged over about 0.1 eV, is highest (1.02) at the lower end of that range. Within 1.5 eV of the Fermi level it is lowest (0.19) at +1.35 eV."]}, "run_times": {"this_property": ["Our DFT code, r²SCAN single point with density of states (6 atoms, 500 k-points, 2,592-point k-mesh for the density of states): 56 s on 4 vCPUs (AMD EPYC)."]}}